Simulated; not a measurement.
{"formula": "Cr2PdAu6", "space_group": "C2/m", "property": "electric field gradients and quadrupole couplings", "method": {"name": "r²SCAN", "program": "our DFT code", "known_error": "These runs use our DFT code's usual PAW data, as the ground state did."}, "notes": ["The gradients are for atoms at rest. Vzz is the tensor's principal value of largest size. A coupling is the size of eQVzz/h, for the isotope's tabulated quadrupole moment Q (Stone, IAEA, INDC(NDS)-0833, 2021). A site's number counts its element's sites in the structure's order.", "Spin–orbit coupling is left out, which can move the gradients at and beside Au. In our tests it moved some heavy elements' by next to nothing, and Bi's in Bi₂Se₃ by over half.", "The gradients are those of the magnetic state, whose order, uneven filling of the orbitals or slight distortion can give a site a gradient or an asymmetry that the structure's symmetry forbids. Where it makes a site's atoms differ, the largest is given. An NQR line leaves out the hyperfine field of that order, which would split it.", "The remaining notes are on the crystal's structure and ground state.", "r²SCAN can give a metal moments that are too large, or that the real one lacks, and can choose the wrong order."], "caution": "Some of these results are doubtful; see the notes after them.", "structure": {"cell": {"a": 12.277, "b": 4.004, "c": 6.47, "beta": 109.22}, "sites": [["Cr", "4i", 0.4442, 0, 0.6664], ["Pd", "2a", 0, 0, 0], ["Au", "4i", 0.1058, 0, 0.6671], ["Au", "4i", 0.2196, 0, 0.3358], ["Au", "4i", 0.3382, 0, 0.9987]], "relaxed_in": "r²SCAN", "starting_structure": "a calculated one from the Alexandria database"}, "values": {"sites": {"Cr": {"Vzz_1e21_V_per_m2": -0.38, "asymmetry": 1.0, "isotope": "53Cr", "quadrupole_coupling_size_MHz": 1.4, "highest_NQR_line_MHz": 0.806}, "Pd": {"Vzz_1e21_V_per_m2": -2.98, "asymmetry": 0.68, "isotope": "105Pd", "quadrupole_coupling_size_MHz": 47.5, "highest_NQR_line_MHz": 13.3}, "Au1": {"Vzz_1e21_V_per_m2": -3.69, "asymmetry": 0.88, "Vzz_axis": "at 29° to its shortest bond (to Au)", "isotope": "197Au", "quadrupole_coupling_size_MHz": 48.9, "highest_NQR_line_MHz": 27.4}, "Au2": {"Vzz_1e21_V_per_m2": -4.11, "asymmetry": 0.74, "Vzz_axis": "at 45° to its shortest bond (to Au)", "isotope": "197Au", "quadrupole_coupling_size_MHz": 54.3, "highest_NQR_line_MHz": 29.6}, "Au3": {"Vzz_1e21_V_per_m2": -4.25, "asymmetry": 0.58, "Vzz_axis": "along b", "isotope": "197Au", "quadrupole_coupling_size_MHz": 56.2, "highest_NQR_line_MHz": 29.6}}}, "ground_state": {"method": "r²SCAN", "program": "our DFT code", "energy_above_hull_meV_per_atom": 0, "magnetic_order": "antiferromagnetic"}, "notes_on_the_results": {"notes": ["At Au1, a coarser mesh of k-points changes the gradient by 5%.", "By Löwdin's projections in our DFT code, Au1's d orbitals hold 9.73 electrons, and dxy + dx²−y² − (dxz + dyz)/2 − dz² is 0.00, with z along the axis of Vzz; Au2's d orbitals hold 9.74 electrons, and dxy + dx²−y² − (dxz + dyz)/2 − dz² is 0.00, with z along the axis of Vzz; Au3's d orbitals hold 9.74 electrons, and dxy + dx²−y² − (dxz + dyz)/2 − dz² is 0.00, with z along the axis of Vzz. These counts move charge from anions to cations, so they compare only between sites with like neighbours, and to about 0.03 electron. A positive imbalance makes Vzz more positive, but uneven p orbitals, which aren't counted, often outweigh it.", "The gradient at Pd is what is left of large parts that cancel. In our repeats of gradients over 0.3 × 10²¹ V/m² that passed our other checks, our DFT code's and VASP's sizes differed by over a quarter at 3 of 36 sites of Pd.", "The gradient at Au1, Au2 and Au3 is less sure than the known error says. Those of linear gold(I) were 11 to 38% too small, and those of square-planar gold(III) up to 1.9 mm/s off, most of all where the measured one is near zero.", "At Cr and Pd, a coarser mesh of k-points may change the gradient by up to a quarter, or by 0.04 × 10²¹ V/m² where it is small.", "Where the asymmetry is near 1, Vzz's sign and axis say little."]}, "run_times": {"this_property": ["Our DFT code, r²SCAN single point with electric field gradients (18 atoms, 735 k-points, spin-polarised): 6.1 min on 16 vCPUs (Intel Xeon).", "Our DFT code, r²SCAN single point with electric field gradients on a coarser k-mesh as a check (18 atoms, 288 k-points, spin-polarised): 30 s on 16 vCPUs (Intel Xeon).", "Our DFT code, r²SCAN single point (18 atoms, 288 k-points, spin-polarised): 61 s on 16 vCPUs (AMD EPYC).", "Together these used 2.0 vCPU-hours."]}}